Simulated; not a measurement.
{"formula": "PdPt3", "space_group": "I4/mmm", "property": "magnetic ground state among collinear orders", "method": {"name": "r²SCAN", "program": "dft", "known_error": "On metals with no moment on V to Ni or in an f shell in our tests, it told rightly whether a magnet has a net moment or is an antiferromagnet in 4 of 7, gave moments to 7 of 18 that have no magnetic order, and made weak magnets' moments several times too large. Its competing phases and elements may have used one too. Put on one zero, their energies agreed within 0.13 meV per atom in nine of ten, but about one magnetic run in fifty ended in another state."}, "notes": ["The moments are spins alone, and a site's is that within a sphere whose radius is about 0.4 of its atom's shortest bond.", "A label such as Pt1 counts that element's sites, in the structure's order.", "The values with spin–orbit coupling rest on a further run, with no atom moved and the spins started along c. All the others leave it out."], "caution": "Some of these results are doubtful; see the notes after them.", "values": {"magnetic_order": "ferromagnetic", "kind_of_order_is_decided_in_this_method": true, "net_moment_μB_per_formula_unit": 1.44, "magnetisation_T": 0.28, "site_moments_μB": {"Pd": 0.3, "Pt1": 0.45, "Pt2": 0.37}, "spin_polarisation_at_fermi_level_percent": -25, "with_spin_orbit": {"sizes_of_spin_moments_μB": {"Pd": 0.0, "Pt": 0.0}, "net_spin_moment_μB_per_formula_unit": 0.0}, "without_it_on_the_same_k_points": {"sizes_of_spin_moments_μB": {"Pd": 0.26, "Pt": 0.36}, "net_spin_moment_μB_per_formula_unit": 1.29}, "list_of_orders": [{"order": "parallel spins", "energy_meV_per_magnetic_atom": 0}, {"order": "no moments", "energy_meV_per_magnetic_atom": 1.6}]}, "structure": {"cell": {"a": 3.936, "c": 7.845}, "sites": [["Pd", "2a", 0, 0, 0], ["Pt", "2b", 0, 0, 0.5], ["Pt", "4d", 0, 0.5, 0.25]], "relaxed_in": "r²SCAN", "starting_structure": "a calculated one from the Materials Project"}, "ground_state": {"method": "r²SCAN", "program": "dft", "energy_above_hull_meV_per_atom": 0}, "notes_on_the_results": {"notes": ["By their coarse meshes of k-points, the list's energies can be several meV off.", "The polarisation is averaged over about 0.1 eV, and is negative since it favours the minority spin.", "DFT often gives a metal weak moments that the real one lacks, so this one's may not be real.", "This is the lowest state found from 15 collinear starts. The list's distances and energies, per Pd or Pt atom, are from rougher runs with fewer k-points, on the structure relaxed from parallel spins. With the two compared states relaxed and with the full k-points, the best other state lies 4.4 meV per Pd or Pt atom higher.", "Its states at the Fermi level have no value with spin–orbit coupling, since the ground state and the further runs with it and without it don't all have the same net moment, which may or may not be the coupling's doing.", "The moments vanish in a run with spin–orbit coupling, so the magnetic order that is given may exist only without it."]}}